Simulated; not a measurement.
{"formula": "Ba4AuBi2", "space_group": "R-3m", "property": "electric field gradients and quadrupole couplings", "method": {"name": "r²SCAN+rVV10", "program": "dft", "known_error": "These runs use's own PAW data, which differ from the ground state's."}, "notes": ["Spin–orbit coupling is left out, which can move the gradients at and beside Au and Bi. In our tests it moved some heavy elements' by next to nothing, and Bi's in Bi₂Se₃ by over half."], "caution": "Some of these results are doubtful; see the notes after them.", "values": {"sites": {"Ba1": {"Vzz_1e21_V_per_m2": -1.07, "asymmetry": 0.0, "isotope": "137Ba", "quadrupole_coupling_size_MHz": 6.08, "highest_NQR_line_MHz": 3.04}, "Ba2": {"Vzz_1e21_V_per_m2": 0.23, "asymmetry": 0.0, "isotope": "137Ba", "quadrupole_coupling_size_MHz": 1.32, "highest_NQR_line_MHz": 0.658}, "Au": {"Vzz_1e21_V_per_m2": -0.58, "asymmetry": 0.0, "isotope": "197Au", "quadrupole_coupling_size_MHz": 7.73, "highest_NQR_line_MHz": 3.86}, "Bi": {"Vzz_1e21_V_per_m2": 0.58, "asymmetry": 0.0, "Vzz_axis": "along c (towards a neighbouring Ba)", "isotope": "209Bi", "quadrupole_coupling_size_MHz": 5.89, "highest_NQR_line_MHz": 0.981}}}, "structure": {"cell": {"a": 5.877, "c": 28.832}, "sites": [["Ba", "6c", 0, 0, 0.1207], ["Ba", "6c", 0, 0, 0.3705], ["Au", "3a", 0, 0, 0], ["Bi", "6c", 0, 0, 0.246]], "relaxed_in": "r²SCAN+rVV10", "starting_structure": "a calculated one from the Alexandria database"}, "ground_state": {"method": "r²SCAN+rVV10", "program": "dft", "energy_above_hull_meV_per_atom": 62, "magnetic_order": "none"}, "notes_on_the_results": {"notes": ["The gradients are for atoms at rest. Vzz is the tensor's principal value of largest size. A coupling is the size of eQVzz/h, for the isotope's tabulated quadrupole moment Q (Stone, IAEA, INDC(NDS)-0833, 2021, and for Bi arXiv:2503.19488). A site's number counts its element's sites in the structure's order.", "By Löwdin's projections in the DFT code, Bi's p orbital along the axis of Vzz holds 1.29 electrons, and the two across it 1.30 each on average. These counts move charge from anions to cations, so they compare only between sites with like neighbours, and to about 0.03 electron. In our tests an imbalance of under 0.2 electron followed the gradient poorly.", "The gradient at Au is less sure than the known error says. Those of linear gold(I) were 11 to 38% too small, and those of square-planar gold(III) up to 1.9 mm/s off, most of all where the measured one is near zero.", "At Ba1, Ba2 and Au, a coarser mesh of k-points may change the gradient by up to a quarter, or by 0.04 × 10²¹ V/m² where it is small."]}, "run_times": {"this_property": ["r²SCAN+rVV10 single point with electric field gradients (7 atoms, 1,372 k-points): 89 s on 4 vCPUs (Intel Xeon).", "r²SCAN+rVV10 single point with electric field gradients on a coarser k-mesh as a check (7 atoms, 864 k-points): 54 s on 4 vCPUs (Intel Xeon).", "r²SCAN+rVV10 single point (7 atoms, 338 k-points): 27 s on 4 vCPUs (AMD EPYC).", "Together these used 11 vCPU-minutes."]}}